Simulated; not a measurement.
{"material": "amorphous Si₉₅Al₅ oxynitride with 95% N", "nominal_atomic_percent": {"Al": 2.14, "N": 54.38, "O": 2.86, "Si": 40.62}, "how_its_cells_were_made": "The learned potential PET-MAD-S 1.6 cooled 6 melts of about 102 atoms (starting temperature 3400 to 4400 K) at 75 to 97 K/ps, with its pressure corrected to DFT's, to 45% of their starting temperature, and then to 300 K in a few ps. VASP, in r²SCAN+rVV10 without spin, then relaxed each glass's atoms and volume at 0 K. Springs kept the hot anions from pairing. So fast a quench leaves more disorder than a real glass has, and the composition may really crystallise or unmix.", "cell": "Number 4 of 6. One cell's values scatter about the glass's.", "atoms_in_the_cell": {"Al": 3, "N": 53, "O": 3, "Si": 39}, "structure": {"method": "A learned potential's quench, last relaxed in r²SCAN+rVV10 by our DFT code.", "cubic_cell_side_angstrom": 10.275, "positions_angstrom": {"Al": [[7.71, 3.62, 1.59], [0.79, 1.52, 5.06], [9.28, 6.3, 0.62]], "N": [[2.62, 1.36, 5.22], [8.93, 8.06, 0.13], [5.05, 9.03, 2.19], [1.43, 1.65, 9.7], [6.4, 9.15, 10.23], [2.7, 8.89, 7.79], [2.61, 4.03, 6.17], [5.88, 4.19, 2.32], [4.85, 10.11, 6.73], [10.11, 0.08, 1.58], [5.33, 6.54, 1.34], [4.1, 2.82, 3.21], [8.6, 2.43, 2.76], [2.94, 7.54, 2.67], [7.24, 3.53, 10.14], [8.89, 5.12, 4.09], [0.57, 3.23, 4.39], [3.98, 5.57, 3.82], [7.13, 3.89, 7.71], [5.04, 0.42, 4.0], [1.79, 4.93, 8.76], [3.74, 3.17, 0.25], [9.17, 7.88, 4.01], [4.21, 5.27, 8.58], [6.28, 4.39, 5.0], [10.26, 4.62, 6.79], [2.67, 6.61, 6.46], [4.15, 7.83, 9.76], [8.54, 2.81, 5.62], [0.77, 1.89, 6.93], [8.05, 5.42, 1.52], [3.89, 0.28, 9.88], [5.75, 1.39, 1.34], [6.21, 1.32, 8.79], [9.07, 2.18, 8.37], [6.04, 1.85, 6.13], [6.91, 9.07, 5.3], [0.37, 7.23, 8.05], [10.12, 9.9, 8.83], [3.61, 2.1, 7.89], [3.55, 8.34, 4.93], [2.84, 0.23, 2.7], [9.2, 5.33, 9.32], [2.77, 5.72, 0.98], [6.71, 6.54, 9.22], [7.97, 8.55, 7.8], [1.6, 8.74, 0.57], [6.78, 6.84, 3.57], [0.28, 6.54, 1.91], [0.38, 8.89, 6.21], [5.29, 7.56, 7.17], [7.57, 9.94, 2.86], [1.19, 6.05, 4.48]], "O": [[9.81, 0.41, 4.26], [1.13, 8.94, 3.46], [7.6, 6.54, 6.12]], "Si": [[0.28, 1.29, 8.59], [10.1, 9.28, 0.16], [3.54, 1.35, 3.83], [7.4, 5.73, 4.74], [1.09, 4.55, 5.39], [1.78, 7.08, 1.44], [3.74, 9.02, 3.32], [7.55, 8.4, 3.82], [7.54, 8.11, 9.42], [1.41, 9.85, 2.1], [5.62, 0.44, 10.11], [1.59, 7.83, 7.05], [2.52, 2.36, 6.62], [5.9, 0.23, 5.46], [5.07, 6.73, 8.67], [9.61, 3.03, 6.96], [4.04, 8.64, 6.63], [10.26, 9.02, 4.59], [5.09, 1.33, 7.49], [7.43, 2.54, 8.81], [8.94, 0.73, 2.73], [2.85, 6.71, 4.62], [3.05, 1.82, 9.56], [10.03, 6.36, 3.53], [9.18, 3.4, 4.12], [5.25, 8.13, 0.77], [2.91, 5.19, 7.43], [3.07, 9.09, 9.46], [6.95, 3.28, 6.13], [3.9, 6.17, 2.2], [4.83, 2.89, 1.59], [4.99, 4.17, 3.86], [7.54, 4.95, 9.12], [0.21, 5.5, 8.27], [3.09, 4.73, 9.9], [6.89, 7.93, 6.63], [6.62, 5.86, 2.13], [5.94, 0.16, 2.54], [9.67, 8.65, 7.71]]}}, "density": {"method": "The volume that VASP's r²SCAN+rVV10 gave after the learned potential's quench.", "known_error": "It was 4% from the measured density (root mean square) in 45 oxide glasses and dense films.", "g_per_cm3": 3.01}, "thermal_conductivity": {"method": "Calculated by the harmonic theory of Allen and Feldman, in r²SCAN+rVV10 without spin, by our plane-wave PAW DFT code. That relaxed the cell's atoms again at its volume, to 0.003 eV/Å, and found its force constants by perturbation theory, at 500 eV and Γ. They were interpolated to 4×4×4 wavevectors, with the long-ranged forces of the Born charges. A mode's diffusivity sums its couplings to the others by the heat flux, and we gave that sum's delta function a Gaussian's standard deviation of 1.9 meV, which is four spacings of the lower half of the modes. The modes have Bose–Einstein statistics, and the structure is frozen at every temperature. Anharmonicity, the long free paths of sound waves, any electrons' heat and a film's interfaces are left out.", "known_error": "It usually reads low, and it failed its check on films. For about 55 bulk oxide glasses at room temperature, it gave a median 0.8 of the measured value, and 0.65 to 1.1 for eight in ten. About a quarter of those were measured as diffusivities, which we multiplied by our own heat capacities. For 19 oxide and nitride films the median was 0.8 too, but that range was 0.5 to 1.6, and it predicted the changes between one laboratory's films no better than assuming none. In–Zn and In–Ga–Zn oxides read 0.45 to 0.75, and no oxide of Hf or Zr could be checked. Other temperatures are nearly unchecked, and the cold values can be much lower still, as Si₃N₄'s was at 100 K.", "cautions": ["Some of these results are doubtful; see the notes after them."], "at_300_k_w_per_m_k": 1.5, "along_x_y_and_z_at_300_k_w_per_m_k": [1.47, 1.49, 1.56], "by_temperature_w_per_m_k": {"100 K": 0.521, "150 K": 0.868, "200 K": 1.14, "250 K": 1.35, "300 K": 1.5, "400 K": 1.71, "500 K": 1.84, "600 K": 1.92}, "notes_on_the_results": {"cautions": ["In this cell, halving or doubling the Gaussian changes the value at 100 K by 24%."]}}, "dielectric_response": {"method": "Perturbation theory in r²SCAN+rVV10 by our DFT code, on a shifted 2×2×2 mesh, with the ions' part from the harmonic modes at Γ. One soft mode can dominate that part in a cell.", "known_error": "These weren't themselves checked against measurements. In 356 oxide cells both constants were a median 2% above those of a method in VASP, whose static constant erred by about 25% against measured oxides. That one was 1.6 to 1.8 times too high for five of nine films with much La or Zr, and only 0.4 to 0.6 of the four highest measured constants, those of Nb₂O₅, SrTa₂O₆, LaLuO₃ and a bismuth borate.", "electronic_dielectric_constant": 4.0, "static_dielectric_constant": 8.34, "mean_born_charges_e": {"Al": 2.74, "N": -2.46, "O": -2.1, "Si": 3.29}}, "run_times": ["r²SCAN+rVV10 relaxation, perturbation theory with a field and Allen–Feldman sums in our DFT code (98 atoms): 343 s on 16 vCPUs (AMD EPYC)."]}